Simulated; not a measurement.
{"formula": "RbAuI2", "space_group": "R-3m", "property": "relaxed structure and formation energy", "method": {"name": "r²SCAN+rVV10", "program": "our DFT code"}, "notes": ["A learned potential took the relaxation's first steps, and DFT finished it. No distortion of lower symmetry was looked for, except any that an order of spins or orbitals brings, so the crystal may be unstable against one.", "The values with spin–orbit coupling rest on a further run, with no atom moved. All the others leave it out. In our tests on six compounds, our DFT code and VASP differed by 0.01 eV per atom on average in the coupling's effect on the formation energy.", "The hull is built from a list of measured and predicted phases of these elements, in the same method. Most of those were relaxed by a learned potential and then loosely by DFT, which in a few left the potential's cell as it was.", "In our tests the cohesive energies of 22 transition metals missed by 0.4 eV per atom on average, and a compound carries its elements' errors in proportion.", "The formation energy is relative to bcc Rb, fcc Au and solid I₂.", "In our tests on compounds of Rh, Ir, Pd, Pt or Au with oxygen or a halogen, the gap in r²SCAN+rVV10 was typically 30 to 50% narrower than HSE06's, which may itself be too wide.", "With spin–orbit coupling a gap in r²SCAN+rVV10 is usually too narrow, so it needn't be nearer the real one than the gap without."], "structure": {"cell": {"a": 5.75, "c": 24.418}, "sites": [["Rb", "3a", 0, 0, 0], ["Au", "3b", 0, 0, 0.5], ["I", "6c", 0, 0, 0.3955]], "relaxed_in": "r²SCAN+rVV10", "before_relaxation": {"source": "a calculated one from the Alexandria database", "space_group": "R-3m", "cell": {"a": 6.026, "c": 24.16}, "sites": [["Rb", "3a", 0, 0, 0], ["Au", "3b", 0, 0, 0.5], ["I", "6c", 0, 0, 0.3933]]}}, "values": {"formation_energy_eV_per_atom": -0.731, "energy_above_hull_meV_per_atom": 169, "cohesive_energy_eV_per_atom": 2.62, "band_gap_eV": 3.42, "gap_is_direct": false, "least_direct_gap_eV": 3.88, "density_g_per_cm3": 3.82, "volume_Å3_per_atom": 58.27, "magnetic_order": "none", "formation_energy_with_spin_orbit_eV_per_atom": -0.7, "band_gap_with_spin_orbit_eV": 3.05, "least_direct_gap_with_spin_orbit_eV": 3.51, "dimensions_of_bonding": 3, "is_polar": false, "nearest_neighbours_Å": {"Au–I": 2.55, "Rb–I": 3.65}, "neighbours": {"Rb": "6 I at 3.65 Å", "Au": "2 I at 2.55 Å (180° apart)", "I": "1 Au at 2.55 Å and 3 Rb at 3.65 Å"}, "lowest_mixture_of_other_formulas": [{"formula": "RbAuI3", "space_group": "P2_1/c", "share_of_atoms": 0.625, "formation_energy_eV_per_atom": -0.756, "structure_is_by_analogy": true}, {"formula": "RbI", "space_group": "Fm-3m", "share_of_atoms": 0.25, "formation_energy_eV_per_atom": -1.71, "structure_is_from": "the Materials Project"}, {"formula": "Au", "share_of_atoms": 0.125}], "energy_above_that_mixture_meV_per_atom": 169}, "notes_on_the_results": {"notes": ["Another structure of this formula, one from our own calculations in space group I4/mcm, lies 127 meV per atom below the crystal. That structure has a formation energy of −0.858 eV per atom and 40.3 Å³ per atom, and is listed with 8 atoms in its primitive cell. On its own mesh of k-points, that structure's gap is 3.2 eV in r²SCAN+rVV10.", "The RbAuI₃ in the mixture lies 3 meV per atom below a measured form, which is in space group C2/m (COD 2206809).", "No moments survive from a start with parallel spins.", "The band gap is indirect, from the zone-boundary point k = (0, 0, 1.5) to Γ. The least direct gap lies at a point near k = (0, 0, 0.25). Here k is in the reciprocal axes of the conventional cell."], "on_the_method": {"known_error": "On compounds with a large volume per atom in our tests, it missed measured formation enthalpies by 0.06 eV per atom and volumes by 1.7% on average. Its competing phases and elements may have used any of our builds. Put on one zero, their energies agreed within 0.13 meV per atom in nine of ten, but about one magnetic run in fifty ended in another state."}}, "run_times": {"relaxation_and_ground_state": ["The learned potential PET-MAD, first guess at the structure, which DFT may not use (4 atoms): 14 s on 4 vCPUs (AMD EPYC).", "Our DFT code, r²SCAN+rVV10 single point, 2 runs (4 atoms): 7 s (36 k-points) and 11 s (49 k-points, spin-polarised) on 4 vCPUs (Intel Xeon).", "Our DFT code, r²SCAN+rVV10 relaxation, 2 runs (4 atoms): 16 s (49 k-points, 6 steps) and 16 s (196 k-points, 2 steps) on 4 vCPUs (Intel Xeon).", "Our DFT code, r²SCAN+rVV10 single point with band energies, 3 runs (4 atoms, 49 k-points): from 5 s (bands at 6 k-points) to 9 s (bands at 39 k-points) on 4 vCPUs (Intel Xeon), summing to 19 s.", "Our DFT code, r²SCAN+rVV10+SOC single point with band energies (4 atoms, 36 k-points, bands at 11 k-points): 13 s on 4 vCPUs (Intel Xeon).", "Our DFT code, r²SCAN+rVV10+SOC single point with band energies (4 atoms, 36 k-points, with a search for the band edges over many further k-points): 7 s on 16 vCPUs (Intel Xeon).", "Together these used 8.3 vCPU-minutes."]}}